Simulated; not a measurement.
{"formula": "MgNi6Zn6", "space_group": "Immm", "property": "optical response and colour of a metal", "method": {"name": "r²SCAN", "program": "dft", "known_error": "In our tests on 21 metals, its reflectance near 633 nm missed the measured one by 4 percentage points in the median, but by 19 to 28 in copper, TiN and AuAl₂, and in an earlier test by 38 in VN."}, "notes": ["The spectrum is that of independent particles, without local fields or spin–orbit coupling. The free electrons' damping isn't calculated, but taken as 0.1 eV. The transitions between bands are smeared by 0.1 eV, and their lifetimes, which would smooth peaks and dips, are left out.", "A reflectance is a flat surface's at normal incidence, and the colour is that of its mirror reflection in daylight. They and ε are means over polarisations. The film is free-standing and has that mean ε, and the sunlight is AM1.5G. The sphere is far smaller than the wavelength, and a value for a range is a mean over photon energy. The dip is the lowest clear local minimum from 390 to 750 nm, and its place is only rough.", "The lowest plasmon is taken as the first energy at which ε₁ rises through zero with an ε₂ under 2, or under 5 if that zero is sharp. The strongest peak of energy loss can lie far higher. Over 8 eV ε₁ often grazes zero, so the plasmon can be many eV wide, and another zero could have counted. Its energy hasn't been tested against measurement."], "values": {"unscreened_plasma_energy_of_free_electrons_eV": 4.77, "least_unscreened_plasma_energy_over_polarisations_eV": 3.82, "polarisation_of_plasmon_and_onset": "along b", "lowest_plasmon_eV": 12.56, "interband_onset_eV": null, "reflectance_percent": {"450 nm": 46, "550 nm": 56, "633 nm": 66, "650 nm": 68}, "permittivity_at_633_nm": {"ε1": -11, "ε2": 14}, "dip_in_reflectance": {"wavelength_nm": 440, "reflectance_percent": 46}, "interband_ε2": {"0.5 eV": 46, "0.75 eV": 44, "1 eV": 51, "1.25 eV": 41, "1.5 eV": 27, "2 eV": 13, "3 eV": 12, "5 eV": 5.5}, "plasmonic_quality_−ε1/ε2_at_633_nm": 0.79, "colour_CIELAB": {"L*": 80, "a*": 4, "b*": 11, "C*": 11}, "sunlight_absorbed_by_an_opaque_piece_percent": 35, "daylight_through_a_10_nm_film_percent": 34, "width_of_hyperbolic_range_eV": 0.0, "absorption_of_a_small_sphere_in_water_um2_per_um3": {"400 to 700 nm": 20, "700 to 1350 nm": 3.7}, "mean_interband_ε2_from_800_to_2500_nm": 41}, "structure": {"cell": {"a": 4.881, "b": 8.072, "c": 8.433}, "sites": [["Mg", "2a", 0, 0, 0], ["Ni", "4h", 0, 0.2654, 0.5], ["Ni", "8k", 0.25, 0.25, 0.25], ["Zn", "4g", 0, 0.3327, 0], ["Zn", "4i", 0, 0, 0.3458], ["Zn", "4j", 0.5, 0, 0.1878]], "relaxed_in": "r²SCAN", "starting_structure": "a calculated one from the Alexandria database"}, "ground_state": {"method": "r²SCAN", "program": "dft", "energy_above_hull_meV_per_atom": 82, "magnetic_order": "none"}, "notes_on_the_results": {"notes": ["The free electrons' plasma energy is 4.77 eV (3.8 along a, 6.0 along b and 4.2 along c). The plasmon is given for light polarised along b, where the crystal conducts best. That polarisation's ε₁ first rises through zero at 3.48 eV, but with an ε₂ of 11 that is too damped to count as a plasmon. The lowest zero that is sharp, or has little loss, is the plasmon at 12.56 eV.", "Up to 8 eV, the mean ε₂ of the transitions between bands has local peaks of 51 at 1.0 eV and 14 at 3.6 eV. For light polarised along b, the ε₂ of the transitions between bands is already over 1 at 0.3 eV, the lowest energy that is looked at, so no onset is given. A clear window, in which it stays under 1 just above the plasmon, is looked for only where the plasmon lies under 5 eV.", "At 633 nm, by axis, ε is −7.7 + 13i along a, −16 + 16i along b and −8.7 + 12i along c. Depending on the polarisation, it reflects 62% along a, 73% along b and 64% along c, a contrast of 12 points by the unrounded values.", "The absorption of a small sphere of it in water has no strong, clear peak between 0.5 and 5 eV, but rises to 95 μm² per μm³ by 5 eV. The sphere's plasmon needs ε₁ near −3.5 and a small ε₂.", "From 2.55 eV to 3.38 eV, ε₁ is negative for one polarisation and positive for another, and that is the widest of several such stretches. But to count as hyperbolic it has to be larger in size than ε₂ in both, and no such range is 0.05 eV wide. Within that stretch it comes nearest at 2.84 eV, where ε is 1.8 + 13i along a, −3.8 + 9.7i along b and 2.5 + 12i along c."]}, "run_times": {"this_property": ["r²SCAN single point with independent-particle optics (13 atoms, 360 k-points, 180 bands, k·p interpolation between the k-points): 4.8 min on 4 vCPUs (Intel Xeon)."]}}